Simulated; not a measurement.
{"formula": "HgTe", "space_group": "P3_221", "property": "orbital make-up of the electronic states", "method": {"name": "r²SCAN+rVV10, with Löwdin's projections of the states", "program": "our DFT code", "known_error": "In our tests on 61 crystals, our DFT code and VASP agreed within 0.05 eV on a centre and 1 point on a share nine times in ten, but another choice of orbitals often changes a share by 10 to 60% of itself, and typically moves a centre by 0.1 eV, or by 0.3 for an early metal's d and 0.7 for a metal's p."}, "notes": ["Our DFT code projects the states on free atoms' orbitals, made orthogonal by Löwdin's method, and our own script averages over energy, so counts and shares are approximate.", "A shell's centre is the mean energy of the middle 80% of its filled states, over all its element's atoms, and its marks are the means around their 10% and 90% points. Its count includes its share of the bonds, so a formally empty shell has one too.", "Energies are from the valence-band top, and states are counted down to −17 eV. A shell may have gaps between its marks, so its centre is a mean and needn't be a level. Weight in a distant band can pull a mark far out, and the centre too.", "The shares of the highest filled and the lowest empty state are means over any states that are degenerate with them. Those within 0.3 eV can differ, since a flatter band nearby can outweigh that state.", "These states are calculated without spin–orbit coupling, which would split Hg 5d and Te 5p.", "The remaining notes are on the crystal's structure and ground state.", "Without spin–orbit coupling, a narrow gap in r²SCAN+rVV10 of a compound of Sb, Te, Hg or Tl can be too wide as well as too narrow."], "caution": "Some of these results are doubtful; see the notes after them.", "structure": {"cell": {"a": 4.558, "c": 10.285}, "sites": [["Hg", "3a", 0.3372, 0, "2/3"], ["Te", "3b", 0.4695, 0, "1/6"]], "relaxed_in": "r²SCAN+rVV10", "starting_structure": "a calculated one from the Materials Project"}, "values": {"filled_shells": {"Hg 5d": {"electrons_per_atom": 9.9, "centre_eV": -7.08, "lower_mark_eV": -7.6, "upper_mark_eV": -6.6}, "Te 5s": {"electrons_per_atom": 1.9, "centre_eV": -11.26, "lower_mark_eV": -12.0, "upper_mark_eV": -6.9}, "Te 5p": {"electrons_per_atom": 4.8, "centre_eV": -2.5, "lower_mark_eV": -6.0, "upper_mark_eV": -0.8}}, "shares_within_0.3_eV_of_the_valence_band_top_percent": {"Te 5p": 89, "Hg 5d": 6, "the rest": 5}, "shares_within_0.3_eV_of_the_conduction_band_bottom_percent": {"Te 5p": 52, "Te 5s": 4, "Hg 5d": 4, "the rest": 41}, "shares_of_the_highest_filled_state_percent": {"Te 5p": 92, "Hg 5d": 6, "the rest": 3}, "shares_of_the_lowest_empty_state_percent": {"Te 5p": 61, "Te 5s": 9, "Hg 5d": 6, "the rest": 24}}, "ground_state": {"method": "r²SCAN+rVV10", "program": "our DFT code", "energy_above_hull_meV_per_atom": 9, "magnetic_order": "none"}, "notes_on_the_results": {"notes": ["The rest of the states lies in shells that aren't named, such as most elements' outer s, or in no orbital, as between the atoms. At the conduction-band bottom it is so large that the named shells are a poor description. Most metals' empty p shells aren't projected on, so their neighbours' counts and shares take in part of that weight.", "The remaining notes are on the crystal's structure and ground state.", "The crystal lies 9 meV per atom above another structure of this formula, a measured one (COD 1537778) in space group F-43m."]}, "run_times": {"this_property": ["Our DFT code, r²SCAN+rVV10 single point with density of states (6 atoms, 192 k-points, 1,176-point k-mesh for the density of states): 35 s on 16 vCPUs (Intel Xeon)."]}}